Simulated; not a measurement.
{"formula": "Ba2SrPt", "space_group": "Pnna", "property": "plasma frequency and Fermi velocity", "method": {"name": "r²SCAN", "program": "The DFT code and BoltzTraP2 26.3.1", "known_error": "In our tests on 28 metals, its plasma frequencies missed the measured ones by 13% in the median and were mostly too high, most of all in the magnets Fe and FeSn, at 1.7 and 2.6 times the measured."}, "notes": ["BoltzTraP2 interpolated the bands from 891 irreducible k-points. The sums over the Fermi surface are at 300 K, without spin–orbit coupling. The plasma frequency is Drude's, unscreened. All electrons are taken to have one mean free path λ, which isn't calculated. Correlations that make electrons heavier are left out."], "structure": {"cell": {"a": 7.919, "b": 7.402, "c": 13.252}, "sites": [["Ba", "8e", 0.0765, 0.229, 0.0789], ["Sr", "4d", 0.6053, 0.25, 0.25], ["Pt", "4c", 0.25, 0, 0.9096]], "relaxed_in": "r²SCAN", "starting_structure": "a calculated one from the Alexandria database"}, "values": {"plasma_frequency_eV": 1.49, "rms_fermi_velocity_1e5_m_per_s": 3.12, "resistivity_times_mean_free_path_1e-16_ohm_m2": 75.0, "lowest_plasma_frequency_eV": 1.32, "highest_plasma_frequency_eV": 1.77, "resistivity_times_mean_free_path_along_best_axis_1e-16_ohm_m2": 51.2, "resistivity_times_mean_free_path_along_worst_axis_1e-16_ohm_m2": 99.6}, "ground_state": {"method": "r²SCAN", "program": "dft", "energy_above_hull_meV_per_atom": 0, "magnetic_order": "none"}, "notes_on_the_results": {"notes": ["The plasma frequency is 1.77 eV along b, 1.32 along a and 1.32 along c, with a root mean square of 1.49. On their own k-mesh, these sums have 0.42 states per eV and atom at the Fermi level.", "The resistivity times λ is 51.2 × 10⁻¹⁶ Ω m² along b, 95.9 along c and 99.6 along a, with a harmonic mean of 75.0."]}, "run_times": {"this_property": ["r²SCAN single point with band energies, 9 runs (16 atoms, 72 k-points): from 19 s (bands at 27 k-points) to 2.0 min (bands at 891 k-points) on 16 vCPUs (AMD EPYC), summing to 8.8 min.", "BoltzTraP2, band interpolation and Boltzmann transport, 5 runs (16 atoms, 9 bands): from 2 s (27 irreducible k-points) to 5 s (891 irreducible k-points) on 4 vCPUs (Intel Xeon), summing to 13 s.", "Together these used 2.4 vCPU-hours."]}}